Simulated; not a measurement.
{"formula": "Au2Zn", "space_group": "Immm", "property": "optical response and colour of a metal", "method": {"name": "r²SCAN", "program": "dft", "known_error": "In our tests on 21 metals, its reflectance near 633 nm missed the measured one by 4 percentage points in the median, but by 19 to 28 in copper, TiN and AuAl₂, and in an earlier test by 38 in VN."}, "notes": ["The spectrum is that of independent particles, without local fields or spin–orbit coupling. The free electrons' damping isn't calculated, but taken as 0.1 eV. The transitions between bands are smeared by 0.1 eV, and their lifetimes, which would smooth peaks and dips, are left out.", "A reflectance is a flat surface's at normal incidence, and the colour is that of its mirror reflection in daylight. They and ε are means over polarisations. The film is free-standing and has that mean ε, and the sunlight is AM1.5G. The sphere is far smaller than the wavelength, and a value for a range is a mean over photon energy.", "r²SCAN puts the filled d bands of Au too high, so any transitions from them begin too low, in a true metal by some tenths of an eV.", "The lowest plasmon is taken as the first energy at which ε₁ rises through zero with an ε₂ under 2, or under 5 if that zero is sharp."], "structure": {"cell": {"a": 2.996, "b": 3.409, "c": 9.559}, "sites": [["Au", "4i", 0, 0, 0.3465], ["Zn", "2a", 0, 0, 0]], "relaxed_in": "r²SCAN", "starting_structure": "a calculated one from the Alexandria database"}, "values": {"unscreened_plasma_energy_of_free_electrons_eV": 8.76, "least_unscreened_plasma_energy_over_polarisations_eV": 8.55, "polarisation_of_plasmon_and_onset": "none, as they are those of the mean ε", "lowest_plasmon_eV": null, "interband_onset_eV": null, "reflectance_percent": {"450 nm": 63, "550 nm": 78, "633 nm": 82, "650 nm": 83}, "permittivity_at_633_nm": {"ε1": -17, "ε2": 8.5}, "interband_ε2": {"0.5 eV": 18, "0.75 eV": 19, "1 eV": 31, "1.25 eV": 21, "1.5 eV": 12, "2 eV": 7.4, "3 eV": 5.7, "5 eV": 4.3}, "plasmonic_quality_−ε1/ε2_at_633_nm": 2.0, "colour_CIELAB": {"L*": 91, "a*": -1, "b*": 12, "C*": 12}, "sunlight_absorbed_by_an_opaque_piece_percent": 19, "daylight_through_a_10_nm_film_percent": 38, "width_of_hyperbolic_range_eV": 0.0, "absorption_of_a_small_sphere_in_water_um2_per_um3": {"400 to 700 nm": 26, "700 to 1350 nm": 1.6}, "mean_interband_ε2_from_800_to_2500_nm": 21}, "ground_state": {"method": "r²SCAN", "program": "dft", "energy_above_hull_meV_per_atom": 6, "magnetic_order": "none"}, "notes_on_the_results": {"notes": ["The free electrons' plasma energy is 8.76 eV (9.1 along a, 8.7 along b and 8.5 along c). The mean ε₁ first rises through zero at 5.58 eV, but with an ε₂ of 4.1 that is too damped to count as a plasmon. With such a loss a zero counts only if its width is under a fifth of its energy, and this one's width is more than that energy. The mean ε has no plasmon up to 22 eV.", "Up to 8 eV, the mean ε₂ of the transitions between bands has local peaks of 31 at 1.0 eV and 6.8 at 3.5 eV. It is already over 1 at 0.3 eV, the lowest energy that is looked at, so no onset is given.", "At 633 nm, depending on the polarisation, it reflects 88% along a, 80% along b and 79% along c, a contrast of 9 points.", "The absorption of a small sphere of it in water has no strong, clear peak between 0.5 and 5 eV, but rises to 86 μm² per μm³ by 5 eV. The sphere's plasmon needs ε₁ near −3.5 and a small ε₂.", "From 5.51 eV to 5.66 eV, ε₁ is negative for one polarisation and positive for another, and that is the widest of several such stretches. But to count as hyperbolic it has to be larger in size than ε₂ in both, and no such range is 0.05 eV wide. Within that stretch it comes nearest at 5.57 eV, where ε is −0.09 + 4.4i along a, 0.08 + 4.0i along b and −0.03 + 4.0i along c."]}, "run_times": {"this_property": ["r²SCAN single point with independent-particle optics (3 atoms, 1,536 k-points, 768-point k-mesh for the optics, 42 bands, k·p interpolation between the k-points): 49 s on 4 vCPUs (Intel Xeon)."]}}